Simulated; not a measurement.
{"film": "amorphous Ga₂O₃", "defect": "one added H", "series": "Added H atoms in amorphous Ga₂O₃, from site to site", "method": "Plane-wave PAW DFT in our DFT code, at the one k-point (¼, ¼, ¼) and at the film's own fixed lattice. r²SCAN found the structures, with the middle of a smooth cutoff at 330 eV in the searches and then at 540 eV. HSE06, DD-PBE0 and HISS are single points at those structures, at 510 eV. DD-PBE0 has 1/ε∞ = 0.307 of exact exchange, by the film's calculated ε∞, and HISS is a double range-separated hybrid. An even number of electrons was relaxed without spin, and then tested for a lower magnetic state in r²SCAN, but in the hybrids only at saddles with a narrow gap. \"HSE06, relaxed\" is no single point, but has each structure converged again in HSE06. At each charge DFT relaxed starting structures about the site, and for a full shell that stayed there a learned potential proposed more. The lowest form at the site was taken, which needn't be the lowest in the cell. Where hops were searched, it then settled, step by step, into any lower minimum that it reaches with its electrons kept, either over less than 0.2 eV or, if that minimum is no hop away, by a way no higher than its lowest hop. Values are for the settled form unless they say otherwise. H was searched throughout one sphere, of radius 3.5 Å about an O, so its forms lie at different places. At +1 it's a hydroxyl. At −1 it was searched as H⁻ on metal, and separately as a hydroxyl beside two electrons that metals trap within 4.2 Å of the H, and a level takes the lower of those in each method unless it says otherwise. That second search mostly began by drawing two metals together as the O between them made way. It had no learned potential, hops or settling, so how fast its form arises is unknown, and charge 0 wasn't started from it. A hop moves an O or H by over 1.5 Å to another site, or changes what an H is bonded to. It keeps any trapped electrons at every minimum and saddle on its way, and in r²SCAN has a barrier back of at least 0.15 eV. Its barrier is r²SCAN's highest saddle over the start, with no zero-point energy or correction for images. Where it has several, those within 0.1 eV of that one were tested too, and some lower ones, as where its prefactor is large. Its rate adds the waiting time over any of them that lengthens the wait by a quarter or more in some method. An untested one may still be the slowest. A rate is along that one way, and counts no time in any minimum but the start. A hop's end may fall further. A single hop may be undone, so these aren't the activation energies of diffusion. Climbing-image nudged elastic bands (NEBs) ran towards the likeliest neighbouring minima. A saddle was sought at each hump, and any that converged was relaxed down both sides, until saddles, or NEBs with no hump, joined the two ends, or a few rounds had run. The lowest hops found are given, with each sort of end in turn. Rates are from harmonic transition-state theory with quantum modes and no thermal expansion, times Skodje and Truhlar's tunnelling factor for a parabolic barrier. A prefactor is one saddle's rate divided by exp(−barrier/kT), so it includes the zero-point energy, which the barrier leaves out. Every method's rate has r²SCAN's prefactor, in which any other mode within 15 cm⁻¹ of zero counts as 15. The modes are the whole cell's, at the lower cutoff. Structures and charges are r²SCAN's. In, Ga and Zn count as bonded to O within 2.65, 2.35 and 2.5 Å, and to H within 2.45, 2.2 and 2.25. A bond to O is broken or made if it passes that by 0.15 Å on both sides. Coordinates are in Å from the O, the vacant site, the H or the middle of two H.", "film's_making": "The film is modelled by 8 cubic, periodic and stoichiometric cells of 180 atoms, with no surface and no hydrogen of their own. A learned potential cooled each from a melt, at 10 K/ps from 1,900 to 700 K, at no pressure. r²SCAN relaxed the cells to zero pressure, though a cube keeps a shear stress of about 1 GPa, and aged them: it put a vacancy (neutral, and +2) or a proton at each O, or a hydride beside each metal atom, relaxed, undid that and relaxed again, and kept any form that was over 0.04 eV lower with no O–O or metal–metal bond. A wider search can still find lower ones. A sputtered or ALD film isn't made so, and its structure may differ.", "known_errors": "At 34 sites r²SCAN's search was repeated with twice the effort and another seed. Of their 50 lowest barriers, 37 stayed within 0.05 eV. The rest moved by a median of 24%, and three several-fold, mostly as the defect began in another form. At the full cutoff and with opposite finite differences, 12 hops' r²SCAN prefactors moved by 0.08 of a decade (root mean square; 20%), but the harmonic approximation itself wasn't tested. Converged again in cells eight times as large, in r²SCAN at the lower cutoff, 61 barriers moved by 0.10 eV (root mean square; 12% of their mean), and most where the defect rearranges the film widely. Nine more had saddles whose filled level lay over r²SCAN's conduction edge or within 0.3 eV of it, and at least four of those ionised. Even with their electrons kept at the defect, the nine fell by 25% on average (17% in HSE06 at those structures), and two by over 75%. At the same structures, 31 r²SCAN barriers differed in VASP by 0.05 eV (root mean square; 6%). Against the RPA at the same structures, 36 barriers of defects with H were on average 12% lower in r²SCAN, and 7 to 8% in HSE06 and DD-PBE0, while HISS's scattered by 12%. For 24 of bare vacancies, the root mean square difference was 5% in HSE06 and DD-PBE0, 10% in r²SCAN and 14% in HISS. ", "lab_check": "We found no measurement of single hops in a film, or of H⁻'s, so only H⁺'s long-range diffusion was tested. For H⁺ in crystalline In₂O₃, HSE06's diffusivity at 450 °C was 6 times the measured one, within our bar of 30 times, but its activation energy was 44% (0.21 eV) too high, which misses our bar of 25%. In amorphous InGaZnO₄, HSE06's diffusivity (a geometric mean of eight cells) was off from four measured ones by a factor of 12 (from the logarithms' root mean square), within the bar of 30, being about 12 times too low at 100 °C and 19 times too high at 400. Its activation energy was 54% (0.44 eV) over the slope through those four, which misses the bar of 25%, and the other methods' were 46 to 68% over. The search was widened after the first comparison, in which HSE06 had a factor of 14 and 61%. The four are from one study, by way of a later paper's figure, of films rich in H whose ratio we took to be 1:1:1, and don't lie on one line: deuterium's slope up to 200 °C is 0.89 eV, and H's from 300 °C is 1.29. In crystalline ZnO, where we set no bar as measured slopes disagree, HSE06's diffusivity at 300 °C was about 85 times two measured ones, which traps may lower. Models of films' anneals and transistors' drift that were built on like calculations have missed their tests against measurements.", "cell": {"atoms": "Ga72 O108", "side_Å": 12.88, "film's_density_g/cm³": 5.26}, "site": "cell 2, site 114, an O that was chosen at random, apart from its cell's others", "charges": [{"charge": "+1", "start": {"hydrogen_is": "a hydroxyl", "hydrogen": [{"nearest_O_Å": 0.97, "next_O_Å": 2.25, "between_those_O_Å": 2.65, "nearest_O's_metals": "Ga at 1.86 Å (5 O), Ga at 1.95 Å (5 O)", "Bader_charge_e": 0.6}]}, "search": "17 relaxations at neighbouring places, 25 NEBs and 29 saddles", "hops": [{"hop": "the proton moves to another O", "saddles_on_the_way": 1, "H_moves_Å": [1.94], "film's_change": {"furthest_move": "Ga by 0.41 Å", "bonds_broken": "1 Ga–O"}, "saddle": {"its_unstable_mode_moves_most": "H", "hydrogen": [{"nearest_O_Å": 1.196, "next_O_Å": 1.28, "between_those_O_Å": 2.32, "nearest_O's_metals": "Ga at 1.89 Å (5 O), Ga at 1.94 Å (5 O), Ga at 2.12 Å (5 O)", "Bader_charge_e": 0.61}], "atoms_within_3.5_Å_of_the_moving_H_xyz": "H 0.00 0.00 0.00; O -0.86 -0.21 -0.80; O 0.40 -0.43 1.14; Ga -1.27 -1.25 0.79; O 1.61 0.28 -1.78; Ga 0.43 -1.12 -2.21; O -0.54 2.30 -1.18; O 0.27 -2.52 -1.06; Ga 1.21 2.01 -1.45; Ga -2.16 0.99 -1.47; Ga 1.95 -1.09 1.81; O -2.37 -0.14 1.89; O 3.23 0.03 0.87; O -2.41 -2.51 -0.25", "imaginary_wavenumber_cm⁻¹": 1176}, "end": {"hydrogen_is": "a hydroxyl", "hydrogen": [{"nearest_O_Å": 1.027, "next_O_Å": 1.48, "between_those_O_Å": 2.43, "nearest_O's_metals": "Ga at 1.88 Å (4 O), Ga at 1.94 Å (5 O)", "Bader_charge_e": 0.64}]}, "end_over_the_start_eV": {"r²SCAN": 0.29, "HSE06": 0.22, "DD-PBE0": 0.19, "HISS": 0.13, "HSE06, relaxed": 0.22}, "barrier_eV": {"r²SCAN": 0.73, "HSE06": 0.75, "DD-PBE0": 0.78, "HISS": 0.82, "HSE06, relaxed": 0.75}, "barrier's_range_across_methods": {"eV": 0.08, "percent_of_their_mean": 11}, "zero-point_change_eV": -0.11, "rates": {"100 °C": {"prefactor_THz": 290.0, "log10_of_the_rate_per_second": {"r²SCAN": 4.5, "HSE06": 4.4, "DD-PBE0": 4.0, "HISS": 3.4, "HSE06, relaxed": 4.4}, "range_in_decades": 1.1, "H's_rate_over_D's": 6.0}, "250 °C": {"prefactor_THz": 64.0, "log10_of_the_rate_per_second": {"r²SCAN": 6.7, "HSE06": 6.6, "DD-PBE0": 6.3, "HISS": 5.9, "HSE06, relaxed": 6.6}, "range_in_decades": 0.8, "H's_rate_over_D's": 3.3}, "400 °C": {"prefactor_THz": 31.0, "log10_of_the_rate_per_second": {"r²SCAN": 8.0, "HSE06": 7.9, "DD-PBE0": 7.7, "HISS": 7.4, "HSE06, relaxed": 7.9}, "range_in_decades": 0.6, "H's_rate_over_D's": 2.5}}}, {"hop": "the proton moves to another O", "saddles_on_the_way": 2, "H_moves_Å": [3.34], "film's_change": {"furthest_move": "O by 0.54 Å", "move_over_0.5_Å": "1 O"}, "saddle": {"its_unstable_mode_moves_most": "H", "hydrogen": [{"nearest_O_Å": 1.21, "next_O_Å": 1.29, "between_those_O_Å": 2.49, "nearest_O's_metals": "Ga at 1.91 Å (5 O), Ga at 1.96 Å (5 O)", "Bader_charge_e": 0.62}], "atoms_within_3.5_Å_of_the_moving_H_xyz": "H 0.00 0.00 0.00; O -0.14 0.44 1.12; O 0.35 -0.39 -1.18; Ga 1.49 1.44 1.03; Ga 2.05 -1.08 -1.08; O 2.54 -0.18 0.57; O -2.34 -0.09 -1.13; O -1.14 -1.88 1.51; Ga -1.07 -1.04 -2.22; Ga -2.52 -0.97 0.54; Ga -1.61 1.66 1.55; O 1.54 -2.55 0.31; Ga -0.24 -3.00 0.31; O 0.12 2.90 0.92; O -1.30 -2.65 -1.12; Ga -0.34 -1.23 3.07; O 2.22 2.52 -0.37", "imaginary_wavenumber_cm⁻¹": 1021}, "end": {"hydrogen_is": "a hydroxyl", "hydrogen": [{"nearest_O_Å": 0.99, "next_O_Å": 2.0, "between_those_O_Å": 2.93, "nearest_O's_metals": "Ga at 1.98 Å (5 O), Ga at 2.01 Å (4 O), Ga at 2.31 Å (5 O)", "Bader_charge_e": 0.61}]}, "end_over_the_start_eV": {"r²SCAN": 0.61, "HSE06": 0.6, "DD-PBE0": 0.59, "HISS": 0.57, "HSE06, relaxed": 0.59}, "barrier_eV": {"r²SCAN": 0.77, "HSE06": 0.78, "DD-PBE0": 0.81, "HISS": 0.84, "HSE06, relaxed": 0.77}, "barrier's_range_across_methods": {"eV": 0.07, "percent_of_their_mean": 9}, "zero-point_change_eV": -0.13, "rates": {"100 °C": {"prefactor_THz": 630.0, "log10_of_the_rate_per_second": {"r²SCAN": 4.4, "HSE06": 4.3, "DD-PBE0": 3.9, "HISS": 3.5, "HSE06, relaxed": 4.4}, "range_in_decades": 0.9, "H's_rate_over_D's": 3.1}, "250 °C": {"prefactor_THz": 210.0, "log10_of_the_rate_per_second": {"r²SCAN": 6.9, "HSE06": 6.8, "DD-PBE0": 6.5, "HISS": 6.3, "HSE06, relaxed": 6.9}, "range_in_decades": 0.7, "H's_rate_over_D's": 2.4}, "400 °C": {"prefactor_THz": 110.0, "log10_of_the_rate_per_second": {"r²SCAN": 8.3, "HSE06": 8.3, "DD-PBE0": 8.0, "HISS": 7.8, "HSE06, relaxed": 8.3}, "range_in_decades": 0.5, "H's_rate_over_D's": 2.1}}}, {"hop": "the proton moves to another O", "saddles_on_the_way": 2, "H_moves_Å": [3.69], "film's_change": {"furthest_move": "O by 0.45 Å"}, "saddle": {"its_unstable_mode_moves_most": "H", "hydrogen": [{"nearest_O_Å": 1.182, "next_O_Å": 1.37, "between_those_O_Å": 2.52, "nearest_O's_metals": "Ga at 1.96 Å (4 O), Ga at 1.99 Å (5 O), Ga at 2.11 Å (5 O)", "Bader_charge_e": 0.6}], "atoms_within_3.5_Å_of_the_moving_H_xyz": "H 0.00 0.00 0.00; O -0.58 -0.57 0.85; O 0.50 0.34 -1.22; Ga 0.07 -2.21 -0.06; Ga -2.34 0.09 0.31; O 0.17 1.62 1.78; O 1.82 -1.66 0.18; Ga 2.27 -0.13 -1.20; Ga -0.85 -0.14 -2.44; O -1.04 -1.89 -1.45; O -2.14 0.87 -1.37; Ga -0.03 0.02 2.80; O 2.67 0.79 0.47; Ga 1.67 2.41 0.98; Ga -1.40 2.67 1.57; O -2.75 1.20 1.68", "imaginary_wavenumber_cm⁻¹": 1001}, "end": {"hydrogen_is": "a hydroxyl", "hydrogen": [{"nearest_O_Å": 0.99, "next_O_Å": 1.85, "between_those_O_Å": 2.45, "nearest_O's_metals": "Ga at 2.03 Å (4 O), Ga at 2.04 Å (5 O), Ga at 2.12 Å (5 O)", "Bader_charge_e": 0.62}]}, "end_over_the_start_eV": {"r²SCAN": 1.03, "HSE06": 1.06, "DD-PBE0": 1.08, "HISS": 1.13, "HSE06, relaxed": 1.05}, "barrier_eV": {"r²SCAN": 1.24, "HSE06": 1.3, "DD-PBE0": 1.36, "HISS": 1.47, "HSE06, relaxed": 1.3}, "barrier's_range_across_methods": {"eV": 0.22, "percent_of_their_mean": 17}, "zero-point_change_eV": -0.13, "rates": {"100 °C": {"prefactor_THz": 350.0, "log10_of_the_rate_per_second": {"r²SCAN": -2.2, "HSE06": -3.0, "DD-PBE0": -3.8, "HISS": -5.3, "HSE06, relaxed": -3.1}, "range_in_decades": 3.0, "H's_rate_over_D's": 4.2}, "250 °C": {"prefactor_THz": 98.0, "log10_of_the_rate_per_second": {"r²SCAN": 2.0, "HSE06": 1.4, "DD-PBE0": 0.9, "HISS": -0.1, "HSE06, relaxed": 1.4}, "range_in_decades": 2.1, "H's_rate_over_D's": 2.9}, "400 °C": {"prefactor_THz": 51.0, "log10_of_the_rate_per_second": {"r²SCAN": 4.4, "HSE06": 4.0, "DD-PBE0": 3.5, "HISS": 2.7, "HSE06, relaxed": 3.9}, "range_in_decades": 1.7, "H's_rate_over_D's": 2.3}}}]}, {"charge": "−1", "start": {"hydrogen_is": "H on metal", "hydrogen": [{"nearest_O_Å": 2.408, "its_metals": "Ga at 1.62 Å (4 O), Ga at 1.96 Å (4 O)", "Bader_charge_e": -0.46}]}, "search": "22 relaxations at neighbouring places, 13 NEBs and 19 saddles", "ionising": "It can give electrons to the conduction band, as it becomes a hydroxyl. In r²SCAN the lowest such way found has its top 2.38 eV over the start. That is only an upper bound, and has no rate, since the band lies well over its true edge at this k-point.", "hops": [{"hop": "H moves among the metals", "saddles_on_the_way": 1, "H_moves_Å": [2.72], "film's_change": {"furthest_move": "O by 1.01 Å", "move_over_0.5_Å": "1 O and 1 Ga", "bonds_broken": "2 Ga–O", "bonds_made": "2 Ga–O"}, "saddle": {"its_unstable_mode_moves_most": "H", "hydrogen": [{"nearest_O_Å": 2.242, "its_metals": "Ga at 1.73 Å (4 O), Ga at 2.05 Å (4 O)", "Bader_charge_e": -0.47}], "atoms_within_3.5_Å_of_the_moving_H_xyz": "H 0.00 0.00 0.00; Ga 1.52 0.79 -0.23; Ga -0.76 0.74 1.76; O 0.67 1.82 1.13; O -0.10 -2.24 0.60; O 2.50 -0.87 0.00; Ga -1.19 -2.28 -0.84; O -1.24 1.79 -1.85; O 1.57 1.10 -2.15; O -2.49 -1.07 -1.19; Ga 1.57 -2.50 -0.14; O -2.26 1.57 1.32; O 0.33 -2.52 -1.79; O -1.27 -0.93 2.70; Ga -2.48 0.42 -2.23; Ga 0.07 1.37 -3.14", "imaginary_wavenumber_cm⁻¹": 181}, "end": {"hydrogen_is": "H on metal", "hydrogen": [{"nearest_O_Å": 2.4, "its_metals": "Ga at 1.57 Å (4 O)", "Bader_charge_e": -0.43}]}, "end_over_the_start_eV": {"r²SCAN": 0.08, "HSE06": 0.12, "DD-PBE0": 0.12, "HISS": 0.1, "HSE06, relaxed": 0.12}, "barrier_eV": {"r²SCAN": 0.6, "HSE06": 0.6, "DD-PBE0": 0.58, "HISS": 0.56, "HSE06, relaxed": 0.6}, "barrier's_range_across_methods": {"eV": 0.04, "percent_of_their_mean": 7}, "zero-point_change_eV": -0.02, "rates": {"100 °C": {"prefactor_THz": 8.2, "log10_of_the_rate_per_second": {"r²SCAN": 4.9, "HSE06": 4.9, "DD-PBE0": 5.1, "HISS": 5.4, "HSE06, relaxed": 4.8}, "range_in_decades": 0.6, "H's_rate_over_D's": 1.4}, "250 °C": {"prefactor_THz": 7.2, "log10_of_the_rate_per_second": {"r²SCAN": 7.1, "HSE06": 7.1, "DD-PBE0": 7.3, "HISS": 7.5, "HSE06, relaxed": 7.1}, "range_in_decades": 0.4, "H's_rate_over_D's": 1.3}, "400 °C": {"prefactor_THz": 6.8, "log10_of_the_rate_per_second": {"r²SCAN": 8.4, "HSE06": 8.4, "DD-PBE0": 8.5, "HISS": 8.7, "HSE06, relaxed": 8.3}, "range_in_decades": 0.3, "H's_rate_over_D's": 1.2}}}, {"hop": "from H on metal to a hydroxyl", "saddles_on_the_way": 1, "H_moves_Å": [2.4], "film's_change": {"furthest_move": "O by 0.57 Å", "move_over_0.5_Å": "2 O", "bonds_broken": "1 Ga–O", "bonds_made": "1 Ga–O"}, "saddle": {"its_unstable_mode_moves_most": "H", "hydrogen": [{"nearest_O_Å": 1.211, "next_O_Å": 2.31, "between_those_O_Å": 3.01, "nearest_O's_metals": "Ga at 1.88 Å (4 O), Ga at 1.98 Å (5 O), Ga at 2.06 Å (4 O)", "Bader_charge_e": 0.28}], "atoms_within_3.5_Å_of_the_moving_H_xyz": "H 0.00 0.00 0.00; O -0.04 0.55 -1.08; Ga 0.18 -0.37 1.96; O 1.79 0.65 1.31; Ga -1.37 -0.74 -1.78; Ga -0.42 2.39 -0.98; O -2.67 0.03 -0.44; O -1.28 0.89 2.29; O -1.36 -2.27 -0.85; Ga -2.51 -0.16 1.39; Ga 1.32 0.20 -2.58; Ga 3.12 -0.17 0.38; O 2.78 0.04 -1.54; O 0.22 -1.20 -2.96; O 1.07 -2.85 1.06; O 0.79 3.18 0.21; Ga -0.05 -3.35 -0.28; Ga 1.66 2.43 1.71; O -2.18 2.61 -0.75", "imaginary_wavenumber_cm⁻¹": 1221}, "end": {"hydrogen_is": "a hydroxyl", "hydrogen": [{"nearest_O_Å": 0.993, "next_O_Å": 1.78, "between_those_O_Å": 2.75, "nearest_O's_metals": "Ga at 1.86 Å (4 O), Ga at 2.03 Å (5 O), Ga at 2.29 Å (5 O)", "Bader_charge_e": 0.63}], "trapped_electrons": {"of_the_highest_filled_level": "Ga with 3 O has 26% (and gains 0.83 e), Ga with 4 O has 11% (and gains 0.31 e)", "closest_of_those_metals": "Ga–Ga at 2.47 Å, against 3.19 in the perfect film"}}, "end_over_the_start_eV": {"r²SCAN": 1.42, "HSE06": 1.46, "DD-PBE0": 1.55, "HISS": 1.72, "HSE06, relaxed": 1.45}, "barrier_eV": {"r²SCAN": 2.15, "HSE06": 2.25, "DD-PBE0": 2.36, "HISS": 2.55, "HSE06, relaxed": 2.24}, "barrier's_range_across_methods": {"eV": 0.41, "percent_of_their_mean": 18}, "zero-point_change_eV": -0.12, "rates": {"100 °C": {"prefactor_THz": 10000.0, "log10_of_the_rate_per_second": {"r²SCAN": -13.0, "HSE06": -14.3, "DD-PBE0": -15.9, "HISS": -18.5, "HSE06, relaxed": -14.2}, "range_in_decades": 5.5, "H's_rate_over_D's": 4.1}, "250 °C": {"prefactor_THz": 2900.0, "log10_of_the_rate_per_second": {"r²SCAN": -5.2, "HSE06": -6.2, "DD-PBE0": -7.3, "HISS": -9.1, "HSE06, relaxed": -6.1}, "range_in_decades": 3.9, "H's_rate_over_D's": 2.3}, "400 °C": {"prefactor_THz": 1800.0, "log10_of_the_rate_per_second": {"r²SCAN": -0.8, "HSE06": -1.6, "DD-PBE0": -2.4, "HISS": -3.9, "HSE06, relaxed": -1.5}, "range_in_decades": 3.0, "H's_rate_over_D's": 1.9}}, "notes": ["At the end, in r²SCAN, the highest filled level lies over the conduction edge or within 0.3 eV of it, so in a larger cell the band may take its electrons.", "Its prefactor is unusually large, as the modes are much softer at the saddle. The harmonic rate may be too high."]}]}], "note_on_the_runs": "A run of rough relaxations has up to four, with the time of all and the steps of the longest.", "run_times": ["rough r²SCAN relaxations of a search, in our DFT code, 11 runs (181 atoms): 64 to 552 s each on 8 vCPUs (AMD EPYC, Intel Xeon).", "rough r²SCAN bands, with their saddles and descents, in our DFT code, 38 runs (181 atoms): 129 to 4,500 s each on 8 vCPUs (AMD EPYC).", "r²SCAN saddle search and single point, in our DFT code, 6 runs (181 atoms): 298 to 1,008 s each on 8 vCPUs (AMD EPYC).", "single points in HSE06, DD-PBE0, HISS, with the search for lower states, in our DFT code, 10 runs (181 atoms): 37 to 47 s each on one H200.", "HSE06 saddle search and single point, in our DFT code, 5 runs (181 atoms): 27 to 33 s each on one H200.", "r²SCAN relaxation and single point, in our DFT code, 5 runs (181 atoms): 234 to 292 s each on 8 vCPUs (AMD EPYC).", "HSE06 relaxation and single point, in our DFT code, 5 runs (181 atoms): 23 to 28 s each on one H200.", "the whole cell's rough r²SCAN force constants, by finite differences, in our DFT code, 7 runs (181 atoms): 171 to 209 s each on one H200."]}